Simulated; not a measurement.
{"formula": "AgMg2GaSe4", "space_group": "I-42m", "property": "Seebeck coefficient against doping and temperature", "of": {"carriers": "holes"}, "method": {"name": "Boltzmann equation at a constant relaxation time, on HSE06's bands with spin–orbit coupling, as our own script fitted them to its levels and r²SCAN's", "program": "The DFT code and BoltzTraP2 26.3.1"}, "notes": ["BoltzTraP2 interpolated the bands from 115 k-points that symmetry leaves distinct, and misses further points near the edges by about 3 meV.", "Each mass is that of one parabolic band with as many holes and the same conductivity or Seebeck coefficient.", "The values without an axis are for grains of all orientations side by side.", "While one sign of carrier conducts, the coefficient depends on how the relaxation time changes with energy, and not on its length. The second set of values has scattering in proportion to the density of states, which in doped crystals missed measurements by more, nearly always falling short, and sometimes had the wrong sign.", "Doping only moves the Fermi level in the static crystal's bands, which is crude at 10²¹ per cm³. Phonon drag and polarons are left out, and whether the crystal can be so doped or so heated isn't calculated.", "The remaining notes are on the crystal's structure and ground state.", "r²SCAN+rVV10 puts Cu's and Ag's filled d levels too high, so such a compound's gap is typically 0.6 to 1.1 eV too narrow, and can close."], "caution": "Some of these results are doubtful; see the notes after them.", "structure": {"cell": {"a": 5.987, "c": 11.27}, "sites": [["Ag", "2a", 0, 0, 0], ["Mg", "4d", 0, 0.5, 0.25], ["Ga", "2b", 0, 0, 0.5], ["Se", "8i", 0.2324, 0.2324, 0.3769]], "relaxed_in": "r²SCAN+rVV10", "starting_structure": "a calculated one, made by putting other elements into a structure from the Materials Project or the Crystallography Open Database and relaxing it with the learned potential PET-OMat"}, "values": {"net_doping_per_cm3": [1e+18, 1e+19, 1e+20, 1e+21], "seebeck_coefficient_microvolt_per_K": {"300 K": [552, 360, 200, 94], "600 K": [707, 509, 317, 149], "900 K": [770, 571, 375, 188]}, "seebeck_coefficient_with_scattering_by_density_of_states_microvolt_per_K": {"300 K": [419, 228, 78, 2], "600 K": [572, 375, 188, 50], "900 K": [661, 464, 270, 105]}, "seebeck_coefficient_by_axis_microvolt_per_K": {"a": {"300 K": [568, 375, 207, 94], "600 K": [712, 514, 321, 151], "900 K": [775, 576, 380, 193]}, "c": {"300 K": [524, 334, 186, 92], "600 K": [695, 498, 308, 144], "900 K": [757, 559, 363, 175]}}, "conductivity_over_relaxation_time_1e18_per_ohm_m_s": {"300 K": [0.026, 0.26, 2.3, 16], "600 K": [0.016, 0.16, 1.6, 12], "900 K": [0.012, 0.12, 1.1, 9.7]}, "conductivity_over_relaxation_time_by_axis_1e18_per_ohm_m_s": {"a": {"300 K": [0.025, 0.25, 2.4, 17], "600 K": [0.017, 0.17, 1.6, 13], "900 K": [0.012, 0.12, 1.2, 10]}, "c": {"300 K": [0.028, 0.27, 2.2, 15], "600 K": [0.015, 0.15, 1.4, 11], "900 K": [0.01, 0.1, 0.99, 8.3]}}, "fermi_level_below_the_valence_band_top_eV": {"300 K": [-0.09, -0.03, 0.04, 0.15], "600 K": [-0.27, -0.15, -0.03, 0.11], "900 K": [-0.49, -0.31, -0.13, 0.06]}, "conductivity_mass_in_electron_masses": {"300 K": [1.1, 1.1, 1.2, 1.7], "600 K": [1.7, 1.7, 1.8, 2.3], "900 K": [2.4, 2.4, 2.5, 2.9]}, "seebeck_mass_in_electron_masses": {"300 K": [1.6, 1.6, 2.1, 3.3], "600 K": [2.6, 2.6, 2.7, 3.0], "900 K": [2.8, 2.8, 2.8, 2.9]}, "highest_power_factor_over_relaxation_time_1e10_W_per_m_K2_s": {"300 K": 15, "600 K": 28, "900 K": 34}, "doping_at_that_power_factor_per_cm3": {"300 K": 8e+20, "600 K": 8e+20, "900 K": 1e+21}, "seebeck_coefficient_at_that_power_factor_microvolt_per_K": {"300 K": 105, "600 K": 167, "900 K": 188}, "gap_of_these_bands_eV": 2.46}, "ground_state": {"method": "r²SCAN+rVV10", "program": "dft", "energy_above_hull_meV_per_atom": 17, "magnetic_order": "none"}, "notes_on_the_results": {"notes": ["The bands are r²SCAN's, corrected by a fit to HSE06's own levels at 39 k-points. Near the edges the fit misses a point that is left out of it by about 2 meV, on average.", "The bands have a gap of 2.46 eV, against a gap of 1.97 eV in r²SCAN with spin–orbit coupling.", "Within 0.3 eV of their top, the valence bands have maxima at Γ (one valley), at Γ (one valley, 0.09 eV lower) and at a point near k = (0.6, 0, 0.01) (4 valleys, in one spin–orbit branch, 0.18 eV lower). Here k is in the reciprocal axes of the conventional cell. Valleys with a barrier of under 15 meV between them count as one. Where the coupling parts the spins, a valley that is named for a point may lie beside it.", "The highest power factor is sought among the dopings of 10¹⁷ to 10²¹ per cm³ that give the coefficient the carriers' own sign, and leave the Fermi level within 0.5 eV of the gap. At 900 K it is still rising at one of those limits."], "on_the_method": {"known_error": "In our only tests with gaps over 1 eV in r²SCAN, on three oxides and TiCoSb, whose gaps reach 2.2 eV, it fell short of all 14 measured coefficients, typically by a third."}}, "run_times": {"this_property": ["r²SCAN single point, 2 runs (8 atoms): 8 s (75 k-points) and 11 s (200 k-points) on 4 vCPUs.", "r²SCAN single point with band energies, 2 runs (8 atoms, 75 k-points): 9 s (bands at 3 k-points) and 18 s (bands at 49 k-points) on 4 vCPUs (AMD EPYC).", "r²SCAN+SOC single point with band energies, 3 runs (8 atoms, 75 k-points): from 17 s (bands at 27 k-points) to 33 s (bands at 104 k-points) on 16 vCPUs (AMD EPYC), summing to 70 s.", "r²SCAN+SOC single point with band energies, 3 runs (8 atoms, 75 k-points): from 24 s (bands at 3 k-points) to 39 s (bands at 5 k-points) on 4 vCPUs (AMD EPYC), summing to 91 s.", "Gaussian-process model of a hybrid's correction to the bands, 3 runs: 1 to 2 s each on 4 vCPUs (AMD EPYC), summing to 4 s.", "HSE06+SOC single point with band energies, 2 runs (8 atoms, 16 k-points, light settings): 3.3 min (bands at 15 k-points) and 3.7 min (bands at 19 k-points) on 16 vCPUs (AMD EPYC).", "BoltzTraP2, band interpolation and Boltzmann transport (8 atoms, 10 bands, 115 irreducible k-points): 7 s on 4 vCPUs (AMD EPYC).", "BoltzTraP2, band interpolation and search for valleys (8 atoms, 10 bands, 115 irreducible k-points): 9 s on 4 vCPUs (AMD EPYC).", "Together these used 2.4 vCPU-hours."]}}